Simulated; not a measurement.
{"formula": "Mg2Co3Zn", "space_group": "R-3m", "property": "Bader charges", "method": {"name": "r²SCAN, with Bader's analysis of the density", "program": "our DFT code", "known_error": "In our tests on over 100 crystals, our DFT code's and VASP's mean charges of an element differed by 0.01 e in the median, and by about 0.3 e at most, in perchlorates, where our DFT code's match a calculation with all the electrons."}, "notes": ["A Bader charge is not an oxidation state: in a salt it's usually smaller, and in an alloy it also counts how the atoms share the space.", "Our own script averages the atoms' charges, and gives any maximum of the density on a bond between two like atoms of a non-metal or metalloid to those atoms.", "Electrons between the atoms, as in an electride, count as an atom's unless the density has a maximum there.", "The remaining notes are on the crystal's structure and ground state.", "r²SCAN can give a metal moments that are too large, or that the real one lacks, and can choose the wrong order."], "structure": {"cell": {"a": 4.837, "c": 12.286}, "sites": [["Mg", "6c", 0, 0, 0.3792], ["Co", "9d", 0.5, 0, 0.5], ["Zn", "3a", 0, 0, 0]], "relaxed_in": "r²SCAN", "starting_structure": "a calculated one from the Alexandria database"}, "values": {"mean_charges_e": {"Mg": 1.57, "Co": -0.87, "Zn": -0.54}, "mean_basin_volumes_Å3": {"Mg": 5.9, "Co": 18.1, "Zn": 16.9}}, "ground_state": {"method": "r²SCAN", "program": "our DFT code", "energy_above_hull_meV_per_atom": 0, "magnetic_order": "ferromagnetic"}, "run_times": {"this_property": ["Our DFT code, r²SCAN single point with Bader charges (6 atoms, 1,200 k-points, spin-polarised): 63 s on 4 vCPUs (AMD EPYC)."]}}